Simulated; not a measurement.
{"material": "amorphous SiO₂/largely crystalline HfO₂ with an oxide layer of 75% Ba and 25% Gd", "family": "dipole layers between amorphous silica and largely crystalline hafnia", "design": {"dopant": "Gd", "codopant": "Ba", "share": 75}, "added_cations_1e14_per_cm2": {"Ba": 5.44, "Gd": 1.81}, "method": "Learned potentials made this structure. NEP89 quenched the two films, and PET-MAD relaxed them, and then, with every mass set to 25 u, melted the middle of the stack at 5000 K, held it at 3200 K for 4.5 ps, cooled it to 1400 K in 9 ps and then to 100 K, and relaxed it. r²SCAN in VASP at 420 eV (PAW, Γ point, dipole correction) then relaxed it for up to 12 steps, towards 0.12 eV/Å. Atoms tagged 0 stayed where the potentials put them, and those tagged 2 moved as one body. A threshold shift is the vacuum step of a blank, which is the same stack with a layer of HfO₂, less this stack's. The learned potential is poor for open 4f shells, so it melted Y in place of Gd, and only the DFT relaxation tells the two apart. There Gd is trivalent, with its 4f electrons held in the core, so their levels are left out of the gap. Our DFT code has no PAW file of Eu, Gd or Yb with 4f in the core, so VASP calculated these cells. The undoped ones are our DFT code's.", "check_against_measurements": "This method missed its check: for six elements, differences between mean shifts were 0.32 V off, where 0.25 was allowed and predicting no change gives 0.44. That supports a large change's direction, and not its size. The other quantities are unchecked. No measured shift was compared for Ba. Measured with Gd alone, in other stacks: about −0.35 V from a cap of unknown dose, though +0.11 V without the gate's silicon overlayer (Caraveo-Frescas et al., Applied Physics Letters, 2012).", "limits": "There is no silicon channel, gate metal or fixed charge, and the layer was put at the interface by hand. The potentials have no explicit long-range electrostatics. PET-MAD's energies favour large dipoles more than r²SCAN's do, so it probably exaggerates differences between layers. The slab's free faces can set its gap. The melt's height is fixed by an assumed volume for each oxide, which the added thickness mostly repeats.", "note": "This is one small glass. Its step scatters from glass to glass by 0.6 to 1.2 V, depending on the layer, so only the mean of many is a prediction. A state's shares are of its weight inside VASP's PAW spheres, and another division would give other shares.", "zero_of_the_shifts": "The blank only adds HfO₂ to HfO₂, which should shift nothing, yet its vacuum step lies 0.26 ± 0.05 V from that of the stack with no layer, for an unknown cause. So the zero of these shifts is unsure by about that much, and those from the blank were mostly more negative than the measured ones.", "threshold_shift_of_all_cells_V": {"mean": -1.005, "standard_error": 0.079, "cells": 126, "mean_from_the_stack_with_no_layer": -0.74}, "r2SCAN": {"vacuum_step_hafnia_less_silica_eV": 0.199, "slab_gap_eV": 3.037, "highest_filled_state_shares": {"O": 0.95, "Si": 0.0, "Hf": 0.05, "Gd": 0.0, "Ba": 0.0}, "lowest_empty_state_shares": {"O": 0.41, "Si": 0.08, "Hf": 0.03, "Gd": 0.02, "Ba": 0.47}, "threshold_shift_V": -1.77, "largest_force_left_eV_per_angstrom": 0.41, "dopants": {"Ba": {"effective_coordination_number": 4.55, "oxygen_bond_angstrom": 2.681, "share_of_its_oxygens_on_Si": 0.52, "share_of_its_oxygens_on_Hf": 0.52}, "Gd": {"effective_coordination_number": 6.06, "oxygen_bond_angstrom": 2.301, "share_of_its_oxygens_on_Si": 0.15, "share_of_its_oxygens_on_Hf": 0.85}}, "Si_O_Si_bridges": 44, "oxygens_on_one_Si": 8, "O_O_bonds": 0}, "structure_from_the_learned_potentials": {"cell_angstrom": [10.5, 10.5, 30.0], "elements": "O Si Si O O Si Si O O Si O O O O O O Si Si O O O O O Si O O O O O Si O O Si Si Si O O O O O Si O Si O O Si O Si O O O O O O Si Si Si O Si O Si O O O O O Si Si Si O O O O O O O Hf O O Hf Hf O Hf O Hf O O Hf O O O Hf O O Hf O Hf O O Hf O O O O Hf O O O Hf Hf O O O Hf O Hf O Hf O O O Hf O Hf O Hf O O O Hf O O Hf O O Hf O Hf O O O Hf O O Gd O O O O Ba Ba Ba Ba O Ba O Gd O O O Ba", "tags": "01110110100100100000110011110000010110001101001101000110001101001101100012212112121121211212222111121122221221122221211121122112121112212211212211111111111111111", "positions_angstrom": [[3.617, 1.126, 7.572], [0.111, 0.512, 11.8], [7.073, 2.356, 11.264], [7.937, 1.258, 10.383], [2.63, 7.328, 5.746], [7.236, 5.51, 11.72], [3.042, 1.369, 11.715], [6.095, 4.151, 5.983], [6.923, 5.78, 13.234], [1.507, 3.139, 6.368], [9.418, 0.23, 6.2], [2.037, 8.516, 10.073], [2.141, 4.634, 6.129], [0.182, 6.115, 6.192], [5.801, 2.723, 10.321], [10.441, 2.784, 6.036], [6.279, 2.517, 6.173], [1.749, 6.162, 6.522], [7.219, 9.412, 7.051], [8.988, 1.961, 8.122], [3.93, 0.027, 11.764], [7.636, 3.885, 11.536], [2.459, 2.173, 5.472], [8.832, 9.543, 7.152], [1.873, 3.308, 14.643], [4.752, 8.142, 11.464], [8.549, 6.274, 11.148], [2.32, 8.34, 12.544], [9.32, 8.074, 6.756], [2.61, 7.685, 8.841], [4.846, 8.746, 6.512], [6.202, 2.205, 7.772], [6.778, 5.261, 6.973], [3.988, 10.306, 15.243], [9.443, 6.507, 7.128], [10.472, 1.087, 10.285], [6.638, 1.7, 12.634], [1.699, 2.822, 7.963], [9.465, 6.393, 8.759], [7.808, 2.2, 5.721], [1.154, 8.253, 11.394], [6.0, 6.042, 10.701], [3.26, 8.761, 6.289], [0.54, 6.791, 11.12], [5.09, 1.649, 5.456], [9.194, 1.832, 6.498], [2.852, 1.86, 10.16], [3.802, 9.045, 12.436], [9.324, 9.931, 8.651], [0.02, 4.464, 10.324], [3.969, 6.852, 9.155], [2.619, 8.9, 7.767], [6.53, 4.688, 8.473], [0.026, 9.353, 11.681], [3.331, 2.757, 14.332], [3.077, 2.262, 8.599], [6.088, 8.315, 7.419], [6.265, 6.781, 6.928], [9.854, 5.889, 10.274], [1.6, 0.931, 12.281], [3.602, 1.123, 5.942], [3.512, 2.662, 12.597], [8.343, 5.433, 6.628], [1.749, 6.509, 8.129], [5.523, 0.166, 15.633], [3.129, 9.63, 16.393], [5.746, 3.326, 8.85], [9.161, 0.931, 9.351], [5.249, 7.344, 10.122], [5.972, 8.356, 9.051], [3.092, 10.142, 5.439], [4.138, 3.494, 8.7], [8.946, 0.893, 18.706], [0.227, 7.837, 22.538], [0.275, 9.588, 24.492], [9.377, 2.619, 20.558], [1.641, 9.586, 23.018], [9.323, 6.062, 20.628], [6.641, 9.591, 20.887], [6.89, 2.58, 23.036], [0.057, 7.751, 20.342], [5.479, 0.834, 22.548], [7.849, 2.65, 19.171], [4.035, 2.546, 20.849], [9.482, 4.33, 24.128], [1.282, 7.5, 18.65], [8.334, 9.584, 24.558], [10.479, 4.402, 20.391], [1.335, 4.39, 18.804], [8.001, 4.329, 22.749], [3.839, 1.056, 18.806], [6.89, 6.08, 23.036], [3.077, 9.584, 24.552], [8.336, 6.084, 24.558], [1.641, 2.585, 23.015], [6.509, 0.706, 18.842], [5.152, 7.888, 20.473], [4.104, 9.64, 20.604], [7.028, 2.744, 17.147], [6.893, 9.582, 23.032], [1.339, 9.56, 20.736], [3.907, 7.858, 18.817], [5.52, 2.58, 24.508], [5.474, 4.329, 22.55], [1.64, 6.086, 23.018], [2.756, 7.837, 22.734], [6.981, 5.835, 17.119], [8.004, 7.832, 22.744], [9.48, 7.832, 24.128], [5.136, 4.279, 20.559], [6.467, 4.31, 19.098], [5.476, 7.825, 22.549], [8.335, 2.579, 24.561], [9.482, 0.833, 24.127], [5.521, 6.078, 24.508], [7.079, 0.751, 16.741], [0.224, 4.335, 22.536], [5.192, 0.816, 20.412], [6.541, 7.835, 19.021], [9.391, 9.536, 20.489], [0.277, 2.586, 24.493], [2.601, 2.559, 19.344], [6.634, 2.515, 20.858], [4.223, 4.334, 24.13], [5.519, 9.582, 24.499], [2.84, 6.066, 18.91], [1.375, 6.085, 20.871], [2.758, 0.834, 22.732], [9.039, 4.4, 18.731], [4.223, 7.833, 24.13], [3.899, 4.065, 18.838], [6.597, 6.079, 20.922], [10.437, 0.823, 20.309], [2.754, 4.338, 22.734], [0.276, 6.084, 24.494], [7.884, 9.464, 19.147], [0.229, 0.84, 22.536], [4.224, 0.832, 24.128], [1.221, 1.059, 18.75], [1.35, 2.599, 20.903], [8.007, 0.832, 22.741], [7.707, 6.065, 19.163], [3.078, 2.585, 24.544], [3.078, 6.087, 24.549], [5.301, 4.344, 17.131], [3.235, 1.108, 14.639], [4.618, 3.407, 15.05], [9.096, 7.65, 18.735], [4.089, 6.035, 20.54], [7.199, 3.505, 14.4], [0.439, 1.3, 15.349], [5.426, 7.803, 16.64], [7.537, 10.052, 13.425], [7.66, 9.404, 17.104], [10.396, 6.051, 17.049], [9.623, 0.933, 12.942], [2.649, 9.657, 18.847], [4.318, 9.205, 13.965], [8.352, 1.101, 15.3], [3.664, 5.882, 17.087], [2.312, 4.618, 10.908]]}, "structure_after_r2SCAN": {"cell_angstrom": [10.5, 10.5, 30.0], "elements": "O Si Si O O Si Si O O Si O O O O O O Si Si O O O O O Si O O O O O Si O O Si Si Si O O O O O Si O Si O O Si O Si O O O O O O Si Si Si O Si O Si O O O O O Si Si Si O O O O O O O Hf O O Hf Hf O Hf O Hf O O Hf O O O Hf O O Hf O Hf O O Hf O O O O Hf O O O Hf Hf O O O Hf O Hf O Hf O O O Hf O Hf O Hf O O O Hf O O Hf O O Hf O Hf O O O Hf O O Gd O O O O Ba Ba Ba Ba O Ba O Gd O O O Ba", "tags": "01110110100100100000110011110000010110001101001101000110001101001101100012212112121121211212222111121122221221122221211121122112121112212211212211111111111111111", "positions_angstrom": [[3.617, 1.126, 7.572], [0.166, 0.533, 11.796], [7.092, 2.3, 11.251], [7.972, 1.198, 10.389], [2.63, 7.328, 5.746], [7.218, 5.423, 11.726], [3.139, 1.19, 11.598], [6.095, 4.151, 5.983], [6.905, 5.606, 13.261], [1.507, 3.139, 6.368], [9.418, 0.23, 6.2], [1.955, 8.488, 10.055], [2.141, 4.634, 6.129], [0.182, 6.115, 6.192], [5.836, 2.667, 10.298], [10.441, 2.784, 6.036], [6.279, 2.517, 6.173], [1.749, 6.162, 6.522], [7.219, 9.412, 7.051], [8.988, 1.961, 8.122], [3.948, -0.187, 11.633], [7.665, 3.82, 11.51], [2.459, 2.173, 5.472], [8.832, 9.543, 7.152], [1.979, 3.155, 14.381], [4.787, 7.975, 11.474], [8.494, 6.271, 11.167], [2.319, 8.213, 12.521], [9.32, 8.074, 6.756], [2.61, 7.685, 8.841], [4.846, 8.746, 6.512], [6.202, 2.205, 7.772], [6.778, 5.261, 6.973], [4.042, 10.074, 15.213], [9.443, 6.507, 7.128], [10.52, 1.063, 10.256], [6.688, 1.608, 12.618], [1.699, 2.822, 7.963], [9.465, 6.393, 8.759], [7.808, 2.2, 5.721], [1.123, 8.205, 11.4], [6.028, 5.962, 10.67], [3.26, 8.761, 6.289], [0.457, 6.759, 11.18], [5.09, 1.649, 5.456], [9.194, 1.832, 6.498], [2.893, 1.745, 10.111], [3.822, 8.881, 12.392], [9.324, 9.931, 8.651], [-0.143, 4.41, 10.374], [3.969, 6.852, 9.155], [2.619, 8.9, 7.767], [6.53, 4.688, 8.473], [0.044, 9.359, 11.749], [3.422, 2.466, 14.226], [3.077, 2.262, 8.599], [6.088, 8.315, 7.419], [6.265, 6.781, 6.928], [9.794, 5.872, 10.283], [1.685, 0.872, 12.212], [3.602, 1.123, 5.942], [3.704, 2.377, 12.55], [8.343, 5.433, 6.628], [1.749, 6.509, 8.129], [5.569, -0.062, 15.585], [3.137, 9.319, 16.281], [5.746, 3.326, 8.85], [9.19, 0.926, 9.348], [5.268, 7.261, 10.092], [5.972, 8.356, 9.051], [3.092, 10.142, 5.439], [4.138, 3.494, 8.7], [8.796, 0.396, 18.364], [0.029, 7.271, 22.33], [0.078, 9.022, 24.285], [9.219, 2.04, 20.352], [1.443, 9.021, 22.81], [9.16, 5.512, 20.448], [6.458, 9.018, 20.69], [6.692, 2.014, 22.829], [-0.098, 7.213, 20.167], [5.281, 0.269, 22.34], [7.701, 2.138, 19.023], [3.863, 2.007, 20.678], [9.284, 3.765, 23.921], [1.097, 6.922, 18.446], [8.136, 9.018, 24.35], [10.341, 3.854, 20.199], [1.193, 3.824, 18.601], [7.804, 3.764, 22.542], [3.704, 0.552, 18.631], [6.692, 5.515, 22.828], [2.879, 9.019, 24.345], [8.138, 5.518, 24.35], [1.443, 2.02, 22.808], [6.399, 0.171, 18.688], [4.969, 7.325, 20.284], [3.954, 9.094, 20.388], [7.019, 2.259, 16.984], [6.695, 9.016, 22.824], [1.149, 9.022, 20.517], [3.76, 7.296, 18.614], [5.322, 2.014, 24.301], [5.277, 3.764, 22.342], [1.442, 5.521, 22.81], [2.558, 7.271, 22.526], [6.979, 5.319, 16.946], [7.807, 7.266, 22.537], [9.282, 7.267, 23.92], [4.963, 3.733, 20.383], [6.351, 3.785, 18.959], [5.278, 7.26, 22.342], [8.137, 2.014, 24.354], [9.284, 0.268, 23.919], [5.323, 5.512, 24.301], [7.245, 0.262, 16.673], [0.027, 3.769, 22.329], [5.038, 0.281, 20.228], [6.382, 7.256, 18.85], [9.221, 9.051, 20.255], [0.079, 2.02, 24.286], [2.473, 2.039, 19.177], [6.449, 1.968, 20.665], [4.025, 3.768, 23.922], [5.322, 9.016, 24.291], [2.688, 5.519, 18.679], [1.184, 5.527, 20.659], [2.561, 0.268, 22.524], [8.912, 3.864, 18.582], [4.026, 7.267, 23.922], [3.751, 3.531, 18.658], [6.403, 5.529, 20.743], [10.285, 0.288, 20.09], [2.556, 3.773, 22.526], [0.078, 5.518, 24.287], [7.686, 8.886, 18.996], [0.032, 0.274, 22.328], [4.027, 0.267, 23.921], [1.052, 0.581, 18.477], [1.172, 2.027, 20.691], [7.809, 0.267, 22.534], [7.562, 5.519, 19.053], [2.88, 2.019, 24.337], [2.88, 5.521, 24.342], [5.22, 3.866, 16.99], [3.213, 0.887, 14.685], [4.735, 3.098, 14.881], [8.929, 7.126, 18.612], [3.911, 5.482, 20.323], [7.379, 3.262, 14.442], [0.509, 0.965, 15.776], [5.343, 7.327, 16.43], [7.712, 9.923, 13.202], [7.5, 8.817, 16.948], [10.049, 5.642, 16.902], [9.694, 1.087, 12.891], [2.518, 9.115, 18.659], [4.353, 9.044, 13.899], [8.565, 0.58, 15.262], [3.551, 5.37, 16.886], [1.696, 4.248, 11.975]]}, "run_times": ["melt and quench of 2 cells with the learned potential PET-MAD, 64 runs (161 atoms): 1,948 to 7,378 s each on 4 vCPUs (AMD EPYC, Intel Xeon).", "r²SCAN relaxation in VASP, 126 runs (161 atoms): 1,208 to 7,001 s each on 16 vCPUs (AMD EPYC, Intel Xeon).", "HSE06 single point in VASP, 4 runs (161 atoms): 1,937 to 2,268 s each on 16 vCPUs (AMD EPYC)."]}